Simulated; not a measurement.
{"formula": "Li6CrH8", "space_group": "Fm-3m", "property": "relaxed structure and formation energy", "method": {"name": "r²SCAN", "program": "dft", "known_error": "On magnetic metals in our tests, it missed measured formation enthalpies by 0.08 eV per atom and volumes by 2% on average. Its competing phases and elements may have used any of our builds. Put on one zero, their energies agreed within 0.13 meV per atom in nine of ten, but about one magnetic run in fifty ended in another state."}, "notes": ["A learned potential took the relaxation's first steps, and DFT finished it. No distortion of lower symmetry was looked for, except any that an order of spins or orbitals brings, so the crystal may be unstable against one.", "The hull is built from a list of measured and predicted phases of these elements, in the same method. Most of those were relaxed by a learned potential and then loosely by DFT, which in a few left the potential's cell as it was.", "In our tests the cohesive energies of 22 transition metals missed by 0.4 eV per atom on average, and a compound carries its elements' errors in proportion.", "The states at the Fermi level are averaged over about 0.1 eV.", "The formation energy leaves out zero-point energy, which matters with so much hydrogen.", "A label such as H1 counts that element's sites, in the structure's order.", "The formation energy is relative to bcc Li, antiferromagnetic bcc Cr and H₂ molecules.", "Our list of phases has no other structure of this formula, so none was compared.", "r²SCAN can give a metal moments that are too large, or that the real one lacks, and can choose the wrong order.", "r²SCAN puts the magnetic metals Cr, Fe and Co too low in energy beside many of their compounds, so this crystal's energy above the hull may be too high."], "values": {"formation_energy_eV_per_atom": -0.356, "energy_above_hull_meV_per_atom": 41, "cohesive_energy_eV_per_atom": 2.47, "band_gap_eV": 0.0, "states_at_fermi_level_per_eV_per_atom": 0.1, "unenhanced_sommerfeld_coefficient_mJ_per_K2_per_mol_of_atoms": 0.23, "density_g_per_cm3": 1.27, "volume_Å3_per_atom": 8.83, "magnetic_order": "ferromagnetic", "kind_of_order_is_decided_in_this_method": true, "net_moment_μB_per_formula_unit": 4.0, "dimensions_of_bonding": 3, "is_polar": false, "nearest_neighbours_Å": {"Cr–H": 1.82, "Li–H": 2.02}, "neighbours": {"Li": "6 H (2 at 2.02 and 4 at 2.03 Å) [LiH₆ octahedron, angles 79 to 101°]", "Cr": "6 H at 1.82 Å [CrH₆ octahedron]", "H1": "6 Li at 2.02 Å", "H2": "1 Cr at 1.82 Å and 4 Li at 2.03 Å"}, "shortest_distances_of_other_pairs_Å": {"Li–Li": 2.86, "Li–Cr": 2.86}, "lowest_mixture_of_other_formulas": [{"formula": "LiH", "space_group": "Fm-3m", "share_of_atoms": 0.533, "formation_energy_eV_per_atom": -0.468, "structure_is_from": "the Materials Project"}, {"formula": "Li3CrH6", "space_group": "R-3", "share_of_atoms": 0.444, "formation_energy_eV_per_atom": -0.331, "structure_is_from": "our own calculations"}, {"formula": "Cr", "share_of_atoms": 0.022}], "energy_above_that_mixture_meV_per_atom": 41}, "structure": {"cell": {"a": 8.092}, "sites": [["Li", "24d", 0, 0.25, 0.25], ["Cr", "4a", 0, 0, 0], ["H", "8c", 0.25, 0.25, 0.25], ["H", "24e", 0.2255, 0, 0]], "relaxed_in": "r²SCAN", "before_relaxation": {"source": "a calculated one, made by putting other elements into a structure from the Materials Project or the Crystallography Open Database and relaxing it with the learned potential PET-OMat", "space_group": "Fm-3m", "cell": {"a": 7.937}, "sites": [["Li", "24d", 0, 0.25, 0.25], ["Cr", "4a", 0, 0, 0], ["H", "8c", 0.25, 0.25, 0.25], ["H", "24e", 0.2203, 0, 0]]}}, "notes_on_the_results": {"notes": ["Through its 6 H, Li shares edges with 8 Li and 2 Cr, and corners with 6 Li (Li–H–Li 169 to 180°). Through its 6 H, Cr shares edges with 12 Li.", "Its Fermi level lies about 1.2 eV above a gap of about 1.7 eV, with 1 electron between them for every 15 atoms."]}, "run_times": {"relaxation_and_ground_state": ["The learned potential PET-OMat, first guess at the structure, which DFT may not use (15 atoms): 5 s on 4 vCPUs (AMD EPYC).", "r²SCAN single point, 6 runs (spin-polarised): from 10 s (15 atoms, 4×4×4 k-mesh) to 32 s (15 atoms, 9×9×9 k-mesh) on 4 vCPUs (Intel Xeon), summing to 1.9 min.", "r²SCAN single point, 5 runs (30 atoms, spin-polarised): from 9 s (216 k-points, light settings) to 56 s (392 k-points) on 16 vCPUs (Intel Xeon), summing to 2.5 min.", "r²SCAN relaxation, 4 runs (spin-polarised): from 11 s (15 atoms, 7×7×7 k-mesh, 6 steps) to 76 s (30 atoms, 196 k-points, 6 steps) on 16 vCPUs (Intel Xeon), summing to 3.2 min.", "r²SCAN single point, 4 runs (15 atoms): from 7 s (7×7×7 k-mesh, light settings) to 22 s (9×9×9 k-mesh, spin-polarised) on 4 vCPUs (Intel Xeon), summing to 47 s.", "r²SCAN single point, 4 runs (30 atoms, 108 k-points, spin-polarised, light settings): 5 to 10 s each on 16 vCPUs (Intel Xeon), summing to 28 s.", "r²SCAN relaxation, 2 runs (spin-polarised): 11 s (15 atoms, 7×7×7 k-mesh, 7 steps) and 13 s (30 atoms, 196 k-points, 5 steps) on 16 vCPUs (Intel Xeon).", "r²SCAN single point with band energies, 2 runs (15 atoms, 9×9×9 k-mesh, spin-polarised): 8 s (bands at 9 k-points) and 9 s (bands at 72 k-points) on 16 vCPUs (Intel Xeon).", "Together these used 2.0 vCPU-hours."]}}